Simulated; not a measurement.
{"formula": "Gd2(C3H2O6)3·6H2O", "space_group": "R32", "property": "magnetic ground state among collinear orders", "method": {"name": "r²SCAN+rVV10", "program": "dft", "known_error": "On compounds whose moments are Gd's in our tests, it told rightly whether a magnet has a net moment or is an antiferromagnet in 74 of 88, and gave a net moment to 14 of the 68 antiferromagnets. Its competing phases and elements may have used one too. Put on one zero, their energies agreed within 0.13 meV per atom in nine of ten, but about one magnetic run in fifty ended in another state."}, "notes": ["The moments are spins alone, and a site's is that within a sphere whose radius is about 0.4 of its atom's shortest bond.", "The gap in r²SCAN+rVV10 is typically 20 to 30% too narrow, by our tests."], "caution": "Some of these results are doubtful; see the notes after them.", "values": {"magnetic_order": "ferromagnetic", "kind_of_order_is_decided_in_this_method": false, "net_moment_μB_per_formula_unit": 14.0, "magnetisation_T": 0.3, "site_moments_μB": {"Gd": 6.89}}, "structure": {"cell": {"a": 9.603, "c": 20.414}, "sites": [["Gd", "6c", 0, 0, 0.2322], ["H", "18f", 0.0282, 0.835, 0.6447], ["H", "18f", 0.0707, 0.5646, 0.7907], ["H", "18f", 0.0868, 0.8424, 0.8704], ["C", "9d", 0.4648, 0, 0], ["C", "18f", 0.0221, 0.3785, 0.0604], ["O", "18f", 0.0133, 0.8317, 0.151], ["O", "18f", 0.0377, 0.2702, 0.7613], ["O", "18f", 0.058, 0.4903, 0.2641], ["O", "18f", 0.0541, 0.856, 0.3193]], "relaxed_in": "r²SCAN+rVV10", "starting_structure": "a measured one from the Crystallography Open Database"}, "ground_state": {"method": "r²SCAN+rVV10", "program": "dft", "energy_above_hull_meV_per_atom": 65}, "notes_on_the_results": {"notes": ["The lowest orders that were compared lie within 1 meV per magnetic atom of each other, so in this method the crystal would order only below about 10 K, if at all, unless other pairs of spins couple more strongly.", "The magnetic order is undecided, since the lowest states are too close to rank with confidence. One of them has opposed spins and no net moment, and the values are for another.", "This is the lowest state found from eight collinear starts. With the full k-points, and relaxed only where that promised a gain, the best other state, in which the share of Gd–Gd pairs that are opposed is all at 6.16 Å and all at 6.91 Å, lies within 0.1 meV per Gd of it. The gap depends on the order: in r²SCAN+rVV10 and on the same k-points, another state, with opposed spins and no net moment, has a gap that is 0.06 eV wider."]}}